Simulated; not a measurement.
{"material": "amorphous Ge₃₈Sb₁₉S₄₃", "nominal_atomic_percent": {"Ge": 38.0, "S": 43.0, "Sb": 19.0}, "how_its_cells_were_made": "A learned potential (a NEP) cooled 6 melts of about 100 atoms (starting temperature 1200 K) at 0.7 K/ps, under 0.3 GPa, and another, PET-MAD, annealed them. VASP, in r²SCAN+rVV10 without spin, then relaxed each glass's atoms and volume at 0 K. The melts were cooled under a load, which was chosen to bring six trial glasses near their measured densities. So fast a quench leaves more disorder than a real glass has, and the composition may really crystallise or unmix.", "cell": "Number 1 of 6. One cell's values scatter about the glass's.", "atoms_in_the_cell": {"Ge": 37, "S": 42, "Sb": 18}, "structure": {"method": "A learned potential's quench, last relaxed in r²SCAN+rVV10 by our DFT code.", "cubic_cell_side_angstrom": 13.462, "positions_angstrom": {"Ge": [[12.77, 5.71, 2.58], [3.94, 4.57, 11.27], [1.92, 12.6, 0.93], [3.78, 11.62, 2.17], [10.14, 11.56, 3.82], [1.61, 8.08, 4.64], [9.29, 2.14, 9.7], [0.89, 2.79, 6.93], [3.04, 9.08, 7.48], [7.33, 8.07, 11.53], [4.52, 5.82, 2.66], [7.45, 2.68, 2.37], [12.3, 3.18, 9.48], [6.47, 0.01, 9.11], [1.31, 12.9, 4.81], [7.59, 3.38, 6.34], [11.85, 4.95, 5.33], [8.27, 6.63, 8.48], [7.99, 10.44, 4.74], [1.47, 5.32, 11.7], [1.1, 5.19, 7.86], [12.75, 8.52, 7.88], [6.25, 11.81, 1.69], [5.57, 8.44, 9.8], [4.16, 2.26, 8.01], [2.83, 0.29, 12.48], [6.3, 0.83, 0.98], [12.05, 11.31, 5.4], [10.96, 12.5, 8.68], [0.25, 7.22, 12.85], [2.56, 10.61, 11.17], [2.97, 9.32, 2.8], [3.12, 6.65, 7.78], [1.42, 4.54, 1.56], [12.81, 12.23, 12.07], [11.35, 0.57, 1.55], [2.17, 8.3, 0.56]], "S": [[3.11, 2.71, 6.12], [10.94, 2.64, 0.8], [8.02, 5.65, 6.45], [6.98, 8.44, 7.99], [1.1, 10.08, 7.31], [10.39, 7.29, 8.62], [11.28, 9.4, 6.26], [13.39, 5.33, 9.88], [10.43, 0.32, 10.45], [6.71, 7.87, 0.12], [0.03, 3.37, 4.88], [7.73, 0.65, 12.68], [4.58, 6.4, 9.47], [0.77, 3.61, 13.04], [2.68, 5.92, 4.26], [6.4, 2.91, 4.49], [3.09, 6.05, 0.76], [10.44, 3.73, 10.77], [6.56, 12.13, 4.02], [13.37, 6.56, 6.45], [10.0, 0.3, 3.31], [4.32, 9.92, 5.83], [7.71, 13.44, 7.18], [6.12, 3.35, 8.13], [4.16, 10.09, 9.22], [0.37, 11.0, 3.99], [7.71, 5.97, 10.58], [0.05, 7.81, 2.96], [12.7, 8.53, 11.35], [8.58, 7.08, 3.08], [11.97, 6.32, 0.46], [11.1, 4.14, 7.49], [0.72, 10.92, 13.41], [12.57, 11.22, 9.89], [4.23, 12.14, 11.81], [2.94, 3.07, 9.7], [4.38, 0.05, 8.17], [9.2, 9.25, 11.33], [6.73, 4.39, 1.0], [5.0, 8.18, 2.73], [3.35, 8.63, 12.1], [7.15, 11.49, 9.86]], "Sb": [[12.89, 0.08, 6.83], [9.85, 2.05, 7.01], [0.65, 0.91, 11.09], [10.44, 12.11, 13.34], [1.21, 12.46, 8.97], [4.22, 2.29, 0.02], [0.59, 0.75, 2.54], [10.64, 7.17, 11.11], [5.9, 8.16, 5.14], [6.86, 2.04, 10.86], [2.95, 2.49, 2.6], [8.61, 11.18, 7.82], [8.83, 5.71, 1.06], [8.16, 9.35, 2.09], [10.98, 10.0, 1.73], [9.94, 3.62, 2.81], [3.99, 13.29, 4.23], [4.56, 5.61, 5.84]]}}, "density": {"method": "The volume that VASP's r²SCAN+rVV10 gave after the learned potential's quench.", "known_error": "It was about 4% under the measured density in 32 chalcogenide glasses and films.", "g_per_cm3": 4.24}, "thermal_conductivity": {"method": "Calculated by the harmonic theory of Allen and Feldman, in r²SCAN+rVV10 without spin, by our plane-wave PAW DFT code. That relaxed the cell's atoms again at its volume, to 0.003 eV/Å, and found its force constants by perturbation theory, at 300 eV and Γ. They were interpolated to 4×4×4 wavevectors. The long-ranged forces of the Born charges are left out in this cell, where the filled and empty levels at that k-point, which may be a defect's, lie within 0.5 eV, and the levels there are smeared by 0.05 eV. A mode's diffusivity sums its couplings to the others by the heat flux, and we gave that sum's delta function a Gaussian's standard deviation of 0.51 meV, which is four spacings of the lower half of the modes. The modes have Bose–Einstein statistics, and the structure is frozen at every temperature. Anharmonicity, the long free paths of sound waves, any electrons' heat and a film's interfaces are left out.", "known_error": "It usually reads low, and it failed its check on changes. For about 35 chalcogenide glasses and films at room temperature, it gave a median of about 0.75 of the measured value, and 0.6 to 1.15 for eight in ten. Most bulk selenides read about 0.7, as did Ge₂Sb₂Te₅, the best-measured film, while one laboratory's films and two Te-rich glasses mostly read high. It followed the changes among bulk Ge–Ga–Se glasses, but among like tellurides it did worse than assuming none. Other temperatures are unchecked, and many such glasses soften or crystallise below 600 K.", "at_300_k_w_per_m_k": 0.216, "along_x_y_and_z_at_300_k_w_per_m_k": [0.233, 0.199, 0.216], "by_temperature_w_per_m_k": {"100 K": 0.185, "150 K": 0.202, "200 K": 0.209, "250 K": 0.213, "300 K": 0.216, "400 K": 0.218, "500 K": 0.219, "600 K": 0.22}}, "run_times": ["r²SCAN+rVV10 relaxation, perturbation theory and Allen–Feldman sums in our DFT code (97 atoms): 541 s on 16 vCPUs (AMD EPYC)."]}